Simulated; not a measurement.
{"material": "amorphous SiO₂/largely crystalline HfO₂ with an oxide layer of 50% Gd and 50% Ho", "family": "dipole layers between amorphous silica and largely crystalline hafnia", "design": {"dopant": "Ho", "codopant": "Gd", "share": 50}, "added_cations_1e14_per_cm2": {"Gd": 3.63, "Ho": 3.63}, "method": "Learned potentials made this structure. NEP89 quenched the two films, and PET-MAD relaxed them, and then, with every mass set to 25 u, melted the middle of the stack at 5000 K, held it at 3200 K for 4.5 ps, cooled it to 1400 K in 9 ps and then to 100 K, and relaxed it. r²SCAN in VASP at 420 eV (PAW, Γ point, dipole correction) then relaxed it for up to 12 steps, towards 0.12 eV/Å. Atoms tagged 0 stayed where the potentials put them, and those tagged 2 moved as one body. A threshold shift is the vacuum step of a blank, which is the same stack with a layer of HfO₂, less this stack's. The learned potential is poor for open 4f shells, so it melted Y in place of Gd, and only the DFT relaxation tells the two apart. There Gd is trivalent, with its 4f electrons held in the core, so their levels are left out of the gap. The learned potential is poor for open 4f shells, so it melted Y in place of Ho, and only the DFT relaxation tells the two apart. There Ho is trivalent, with its 4f electrons held in the core, so their levels are left out of the gap. Our DFT code has no PAW file of Eu, Gd or Yb with 4f in the core, so VASP calculated these cells. The undoped ones are our DFT code's.", "check_against_measurements": "This method missed its check: for six elements, differences between mean shifts were 0.32 V off, where 0.25 was allowed and predicting no change gives 0.44. That supports a large change's direction, and not its size. The other quantities are unchecked. Measured with Gd alone, in other stacks: about −0.35 V from a cap of unknown dose, though +0.11 V without the gate's silicon overlayer (Caraveo-Frescas et al., Applied Physics Letters, 2012). No measured shift was compared for Ho.", "limits": "There is no silicon channel, gate metal or fixed charge, and the layer was put at the interface by hand. The potentials have no explicit long-range electrostatics. PET-MAD's energies favour large dipoles more than r²SCAN's do, so it probably exaggerates differences between layers. The slab's free faces can set its gap. The melt's height is fixed by an assumed volume for each oxide, which the added thickness mostly repeats.", "note": "This is one small glass. Its step scatters from glass to glass by 0.6 to 1.2 V, depending on the layer, so only the mean of many is a prediction. A state's shares are of its weight inside VASP's PAW spheres, and another division would give other shares.", "caution": "Some of these results are doubtful; see the notes after them.", "zero_of_the_shifts": "The blank only adds HfO₂ to HfO₂, which should shift nothing, yet its vacuum step lies 0.26 ± 0.05 V from that of the stack with no layer, for an unknown cause. So the zero of these shifts is unsure by about that much, and those from the blank were mostly more negative than the measured ones.", "threshold_shift_of_all_cells_V": {"mean": -0.358, "standard_error": 0.07, "cells": 127, "mean_from_the_stack_with_no_layer": -0.099}, "r2SCAN": {"vacuum_step_hafnia_less_silica_eV": -0.512, "slab_gap_eV": 3.949, "highest_filled_state_shares": {"O": 0.92, "Si": 0.0, "Hf": 0.08, "Ho": 0.0, "Gd": 0.0}, "lowest_empty_state_shares": {"O": 0.24, "Si": 0.02, "Hf": 0.52, "Ho": 0.13, "Gd": 0.09}, "threshold_shift_V": -1.177, "largest_force_left_eV_per_angstrom": 0.212, "dopants": {"Gd": {"effective_coordination_number": 5.37, "oxygen_bond_angstrom": 2.303, "share_of_its_oxygens_on_Si": 0.29, "share_of_its_oxygens_on_Hf": 0.71}, "Ho": {"effective_coordination_number": 5.08, "oxygen_bond_angstrom": 2.241, "share_of_its_oxygens_on_Si": 0.4, "share_of_its_oxygens_on_Hf": 0.65}}, "Si_O_Si_bridges": 42, "oxygens_on_one_Si": 12, "O_O_bonds": 0}, "structure_from_the_learned_potentials": {"cell_angstrom": [10.5, 10.5, 29.0], "elements": "O O O O O O O O O Si O O Si Si O Si Si Si O O O O O O O Si O O O O O Si O O O O O O O O O O Si Si Si O Si O O O Si O O O Si Si O O Si Si Si O Si O Si Si O O Si O Si Si O Hf O O O O O O O Hf Hf O O O Hf Hf O Hf O O O Hf Hf O Hf O O O Hf O O O O O O Hf O O O O Hf O O Hf O Hf Hf O O O O Hf O Hf O O O O O Hf O Hf Hf O Hf Hf O Hf O Hf O O O O Ho O O O Ho O O O Ho Gd O O Ho Gd O O Gd Gd", "tags": "10010001001010111010110111011000110111100011001000000010111011111011000022212112122111212112221111111212121121222111112212211211122222122122212211111111111111111111", "positions_angstrom": [[0.72, 0.771, 9.854], [7.977, 2.748, 6.733], [0.426, 9.484, 7.315], [10.243, 10.233, 12.274], [2.584, 2.646, 5.606], [4.185, 0.449, 6.067], [9.515, 9.741, 5.129], [1.812, 6.319, 9.705], [2.039, 4.202, 7.632], [7.746, 1.691, 7.929], [7.393, 0.604, 17.988], [6.371, 1.012, 7.472], [2.132, 0.332, 9.191], [0.568, 9.525, 5.689], [7.524, 7.223, 12.268], [5.281, 4.952, 9.562], [1.802, 5.1, 14.122], [9.56, 9.828, 8.103], [6.96, 0.15, 9.769], [1.297, 8.131, 5.192], [1.153, 8.083, 11.589], [3.157, 1.053, 10.214], [8.597, 4.931, 5.492], [6.555, 8.144, 9.834], [7.558, 2.511, 9.284], [9.622, 4.023, 13.283], [0.085, 3.268, 6.104], [9.97, 5.125, 12.199], [8.342, 6.245, 10.01], [8.351, 9.051, 7.348], [9.152, 0.88, 7.933], [5.559, 10.349, 6.725], [2.679, 4.172, 13.208], [1.562, 6.682, 13.824], [2.138, 6.81, 7.367], [4.912, 9.938, 10.824], [9.576, 9.391, 9.689], [6.654, 2.226, 11.688], [0.327, 4.351, 14.466], [9.245, 4.48, 8.076], [2.243, 1.184, 7.758], [7.773, 6.522, 7.443], [2.189, 7.8, 10.36], [3.844, 0.44, 11.547], [9.147, 3.828, 6.567], [1.614, 5.299, 5.309], [5.274, 3.058, 11.885], [8.038, 7.598, 5.106], [1.598, 0.23, 5.356], [6.657, 4.666, 8.702], [1.607, 3.85, 6.114], [4.051, 5.562, 8.625], [10.165, 6.702, 6.472], [6.602, 9.758, 5.585], [7.441, 1.508, 10.516], [1.216, 6.734, 6.032], [2.611, 9.008, 15.21], [3.082, 10.087, 12.663], [5.807, 9.519, 9.531], [2.69, 1.112, 6.189], [7.059, 6.947, 10.755], [2.47, 4.95, 15.646], [10.046, 0.094, 10.704], [5.806, 5.908, 10.806], [9.692, 0.897, 13.375], [8.066, 5.465, 8.623], [4.798, 3.652, 10.441], [8.926, 1.213, 10.968], [8.619, 6.443, 6.07], [5.19, 9.317, 7.957], [2.451, 5.576, 8.38], [8.099, 9.102, 5.736], [5.556, 3.943, 22.077], [4.086, 7.444, 23.464], [2.791, 2.197, 23.839], [8.172, 4.301, 13.959], [5.233, 9.193, 23.89], [9.141, 7.22, 14.63], [9.381, 5.619, 19.84], [8.086, 3.945, 21.887], [6.884, 5.782, 16.035], [6.673, 5.693, 22.368], [1.422, 2.197, 22.364], [1.644, 2.128, 20.231], [7.302, 7.202, 18.314], [10.473, 9.693, 16.76], [1.423, 9.195, 22.362], [8.499, 7.074, 16.432], [10.484, 2.193, 23.891], [2.936, 0.552, 19.738], [4.803, 7.263, 17.599], [2.792, 9.198, 23.837], [2.79, 5.7, 23.838], [4.086, 0.444, 23.467], [8.259, 3.889, 19.845], [6.911, 2.191, 20.241], [2.746, 3.812, 19.76], [1.958, 0.105, 17.94], [4.586, 0.092, 18.585], [1.633, 5.52, 20.215], [8.339, 0.646, 19.793], [2.836, 7.445, 21.88], [4.073, 2.264, 19.842], [5.231, 5.693, 23.889], [7.134, 3.967, 18.138], [8.041, 5.696, 23.843], [1.727, 7.311, 17.875], [0.592, 3.474, 16.376], [0.306, 3.946, 22.077], [4.305, 4.506, 18.571], [0.307, 7.446, 22.076], [10.485, 9.195, 23.89], [9.337, 7.445, 23.47], [5.417, 4.044, 13.16], [9.837, 5.114, 16.915], [5.885, 5.665, 18.332], [2.287, 9.175, 9.378], [2.95, 8.105, 13.081], [4.085, 3.943, 23.467], [8.086, 0.445, 21.885], [6.712, 5.592, 20.209], [8.043, 2.197, 23.844], [8.088, 7.444, 21.885], [0.49, 5.794, 18.564], [9.768, 7.487, 18.161], [6.674, 2.196, 22.369], [9.383, 2.294, 19.506], [9.546, 9.444, 19.68], [1.755, 9.377, 20.222], [2.836, 0.446, 21.881], [5.558, 0.446, 22.077], [9.339, 0.444, 23.468], [0.308, 0.445, 22.073], [1.422, 5.697, 22.363], [0.736, 9.009, 18.538], [5.233, 2.194, 23.894], [6.674, 9.195, 22.367], [1.607, 0.075, 15.9], [5.56, 7.444, 22.076], [9.336, 3.944, 23.471], [8.042, 9.198, 23.842], [8.462, 7.616, 19.847], [2.834, 3.946, 21.883], [10.484, 5.696, 23.892], [9.464, 2.378, 16.347], [7.014, 9.165, 20.14], [3.867, 3.038, 14.678], [5.583, 2.733, 16.075], [3.547, 7.61, 11.243], [1.423, 3.983, 18.126], [9.899, 7.191, 12.63], [8.232, 0.651, 13.979], [7.52, 8.83, 16.328], [2.13, 2.09, 15.784], [6.074, 9.111, 18.065], [7.625, 3.616, 15.973], [4.403, 7.107, 14.107], [9.94, 2.464, 12.974], [3.193, 7.09, 16.216], [6.346, 6.019, 13.756], [4.294, 1.816, 12.399], [0.191, 0.513, 14.598], [5.568, 2.143, 18.339], [8.672, 0.17, 16.04]]}, "structure_after_r2SCAN": {"cell_angstrom": [10.5, 10.5, 29.0], "elements": "O O O O O O O O O Si O O Si Si O Si Si Si O O O O O O O Si O O O O O Si O O O O O O O O O O Si Si Si O Si O O O Si O O O Si Si O O Si Si Si O Si O Si Si O O Si O Si Si O Hf O O O O O O O Hf Hf O O O Hf Hf O Hf O O O Hf Hf O Hf O O O Hf O O O O O O Hf O O O O Hf O O Hf O Hf Hf O O O O Hf O Hf O O O O O Hf O Hf Hf O Hf Hf O Hf O Hf O O O O Ho O O O Ho O O O Ho Gd O O Ho Gd O O Gd Gd", "tags": "10010001001010111010110111011000110111100011001000000010111011111011000022212112122111212112221111111212121121222111112212211211122222122122212211111111111111111111", "positions_angstrom": [[0.716, 0.696, 9.876], [7.977, 2.748, 6.733], [0.426, 9.484, 7.315], [10.026, 10.022, 12.204], [2.584, 2.646, 5.606], [4.185, 0.449, 6.067], [9.515, 9.741, 5.129], [1.758, 6.274, 9.687], [2.039, 4.202, 7.632], [7.746, 1.691, 7.929], [7.355, -0.058, 17.784], [6.371, 1.012, 7.472], [2.118, 0.282, 9.179], [0.568, 9.525, 5.689], [7.596, 7.174, 12.243], [5.275, 4.925, 9.574], [1.88, 4.753, 13.913], [9.56, 9.828, 8.103], [6.957, 0.09, 9.766], [1.297, 8.131, 5.192], [1.131, 7.969, 11.596], [3.165, 0.946, 10.214], [8.597, 4.931, 5.492], [6.555, 8.074, 9.795], [7.508, 2.49, 9.285], [9.716, 3.737, 13.128], [0.085, 3.268, 6.104], [10.066, 4.816, 12.019], [8.374, 6.225, 10.013], [8.351, 9.051, 7.348], [9.152, 0.88, 7.933], [5.559, 10.349, 6.725], [2.653, 3.772, 12.96], [1.647, 6.341, 13.651], [2.138, 6.81, 7.367], [4.915, 9.821, 10.826], [9.554, 9.333, 9.652], [6.63, 2.132, 11.684], [0.394, 4.061, 14.327], [9.245, 4.48, 8.076], [2.243, 1.184, 7.758], [7.773, 6.522, 7.443], [2.157, 7.75, 10.344], [3.822, 0.287, 11.547], [9.147, 3.828, 6.567], [1.614, 5.299, 5.309], [5.237, 2.948, 11.885], [8.038, 7.598, 5.106], [1.598, 0.23, 5.356], [6.657, 4.666, 8.702], [1.607, 3.85, 6.114], [4.051, 5.562, 8.625], [10.165, 6.702, 6.472], [6.602, 9.758, 5.585], [7.43, 1.457, 10.5], [1.216, 6.734, 6.032], [2.585, 8.61, 15.086], [3.081, 9.914, 12.664], [5.81, 9.458, 9.526], [2.69, 1.112, 6.189], [7.075, 6.918, 10.753], [2.642, 4.563, 15.393], [9.999, 0.022, 10.677], [5.839, 5.852, 10.836], [9.628, 0.663, 13.359], [8.066, 5.465, 8.623], [4.808, 3.612, 10.451], [8.938, 1.204, 10.894], [8.619, 6.443, 6.07], [5.19, 9.317, 7.957], [2.451, 5.576, 8.38], [8.099, 9.102, 5.736], [5.532, 3.274, 21.821], [4.062, 6.774, 23.208], [2.766, 1.527, 23.584], [8.239, 3.954, 13.729], [5.209, 8.524, 23.634], [9.131, 6.692, 14.479], [9.368, 4.964, 19.576], [8.061, 3.275, 21.631], [6.901, 5.172, 15.863], [6.648, 5.024, 22.112], [1.398, 1.527, 22.109], [1.626, 1.487, 19.98], [7.319, 6.532, 18.118], [10.452, 9.14, 16.574], [1.399, 8.526, 22.106], [8.536, 6.394, 16.296], [10.46, 1.524, 23.635], [2.928, -0.092, 19.53], [4.83, 6.631, 17.352], [2.767, 8.528, 23.581], [2.765, 5.03, 23.582], [4.062, -0.226, 23.211], [8.216, 3.251, 19.579], [6.894, 1.546, 20.0], [2.726, 3.157, 19.52], [1.906, -0.428, 17.756], [4.546, -0.602, 18.362], [1.649, 4.876, 19.982], [8.315, 0.018, 19.578], [2.812, 6.776, 21.624], [4.042, 1.605, 19.618], [5.207, 5.023, 23.634], [7.141, 3.311, 17.825], [8.016, 5.027, 23.588], [1.722, 6.761, 17.664], [0.491, 2.988, 16.155], [0.282, 3.276, 21.822], [4.314, 3.843, 18.356], [0.283, 6.776, 21.821], [10.46, 8.526, 23.634], [9.313, 6.775, 23.214], [5.395, 3.857, 13.215], [9.864, 4.648, 16.698], [5.893, 4.99, 18.06], [2.245, 9.118, 9.363], [2.969, 7.889, 13.047], [4.061, 3.273, 23.212], [8.062, -0.225, 21.629], [6.681, 4.869, 19.947], [8.018, 1.527, 23.589], [8.063, 6.774, 21.63], [0.518, 5.217, 18.374], [9.781, 6.903, 17.998], [6.649, 1.526, 22.114], [9.346, 1.649, 19.284], [9.522, 8.838, 19.474], [1.747, 8.722, 19.982], [2.812, -0.224, 21.625], [5.534, -0.224, 21.822], [9.314, -0.226, 23.212], [0.283, -0.225, 21.818], [1.397, 5.027, 22.108], [0.706, 8.432, 18.325], [5.208, 1.524, 23.638], [6.65, 8.525, 22.111], [1.543, -0.365, 15.765], [5.536, 6.774, 21.821], [9.312, 3.275, 23.215], [8.018, 8.528, 23.587], [8.468, 6.992, 19.636], [2.809, 3.276, 21.627], [10.459, 5.026, 23.636], [9.416, 1.886, 16.19], [7.002, 8.497, 19.912], [3.753, 2.633, 14.556], [5.436, 2.081, 15.823], [3.54, 7.518, 11.167], [1.395, 3.407, 17.881], [9.925, 6.854, 12.506], [8.141, 0.626, 13.978], [7.483, 8.156, 16.132], [2.031, 1.64, 15.571], [6.062, 8.438, 17.879], [7.475, 2.89, 15.519], [4.438, 6.883, 13.993], [10.09, 2.159, 12.951], [3.19, 6.636, 16.048], [6.418, 5.841, 13.713], [4.301, 1.656, 12.372], [0.067, 0.024, 14.51], [5.537, 1.505, 18.094], [8.593, -0.464, 15.887]]}, "notes_on_the_results": {"known_limit": "Where our DFT code holds a lanthanide's 4f shell in the core, it uses pslibrary's PAW files with an added f projector. That projector was set by agreement with VASP, so a repeat in VASP isn't wholly independent. "}, "run_times": ["melt and quench of 2 cells with the learned potential PET-MAD, 64 runs (164 atoms): 2,110 to 5,670 s each on 4 vCPUs (AMD EPYC, Intel Xeon).", "r²SCAN relaxation in VASP, 128 runs (164 atoms): 1,532 to 10,243 s each on 16 vCPUs (AMD EPYC, Intel Xeon).", "HSE06 single point in VASP, 4 runs (164 atoms): 1,679 to 2,540 s each on 16 vCPUs (AMD EPYC, Intel Xeon)."]}